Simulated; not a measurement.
{"formula": "Mn3Ge5Br16", "space_group": "Cm", "property": "relaxed structure and formation energy", "method": {"name": "r²SCAN+U+rVV10 (U = 1.7 eV on Mn)", "program": "dft", "known_error": "On oxides and halides with a U in our tests, it missed measured formation enthalpies by 0.03 eV per atom and volumes by 2% on average. Its competing phases and elements may have used any of our builds. Put on one zero, their energies agreed within 0.13 meV per atom in nine of ten, but about one magnetic run in fifty ended in another state."}, "notes": ["A learned potential took the relaxation's first steps, and DFT finished it. No distortion of lower symmetry was looked for, except any that an order of spins or orbitals brings, so the crystal may be unstable against one.", "The hull is built from a list of measured and predicted phases of these elements, in the same method. Most of those were relaxed by a learned potential and then loosely by DFT, which in a few left the potential's cell as it was.", "The energies of the metals with a U, and of O₂, F₂ and Cl₂, each have a shift that is fitted to measured formation enthalpies.", "A label such as Mn1 counts that element's sites, in the structure's order.", "Our list of phases has no other structure of this formula, so none was compared.", "In our tests on five chlorides and bromides, the gap in r²SCAN with a U was up to 1.5 eV too narrow.", "r²SCAN+U+rVV10 can choose the wrong magnetic order, or give one to a crystal that really has none."], "caution": "Some of these results are doubtful; see the notes after them.", "structure": {"cell": {"a": 13.809, "b": 7.889, "c": 12.843, "beta": 90.37}, "sites": [["Mn", "2a", 0, 0, 0], ["Mn", "4b", 0.0791, 0.2509, 0.5039], ["Ge", "2a", 0.3219, 0, 0.5084], ["Ge", "2a", 0.4974, 0, 0.2583], ["Ge", "2a", 0.839, 0, 0.756], ["Ge", "4b", 0.2462, 0.2467, 0.0055], ["Br", "2a", 0.1602, 0, 0.3849], ["Br", "2a", 0.1613, 0, 0.8792], ["Br", "2a", 0.3266, 0, 0.1302], ["Br", "2a", 0.5051, 0, 0.6215], ["Br", "2a", 0.6584, 0, 0.3818], ["Br", "2a", 0.6717, 0, 0.8693], ["Br", "2a", 0.8425, 0, 0.1232], ["Br", "2a", 1.0029, 0, 0.6151], ["Br", "4b", 0.0855, 0.2411, 0.1155], ["Br", "4b", 0.2415, 0.2408, 0.6199], ["Br", "4b", 0.4223, 0.2633, 0.8707], ["Br", "4b", 0.4261, 0.2493, 0.3714]], "relaxed_in": "r²SCAN+U+rVV10 (U = 1.7 eV on Mn)", "before_relaxation": {"source": "a calculated one from the Alexandria database", "space_group": "Cm", "cell": {"a": 14.135, "b": 8.015, "c": 13.515, "beta": 90.96}, "sites": [["Mn", "2a", 0, 0, 0], ["Mn", "4b", 0.0764, 0.2472, 0.5037], ["Ge", "2a", 0.3157, 0, 0.5067], ["Ge", "2a", 0.5013, 0, 0.2649], ["Ge", "2a", 0.8363, 0, 0.7636], ["Ge", "4b", 0.2445, 0.2428, 0.0063], ["Br", "2a", 0.1573, 0, 0.3895], ["Br", "2a", 0.1577, 0, 0.886], ["Br", "2a", 0.3242, 0, 0.1219], ["Br", "2a", 0.5063, 0, 0.6088], ["Br", "2a", 0.6527, 0, 0.3827], ["Br", "2a", 0.6776, 0, 0.8646], ["Br", "2a", 0.8459, 0, 0.1128], ["Br", "2a", 0.9998, 0, 0.6023], ["Br", "4b", 0.0835, 0.2433, 0.105], ["Br", "4b", 0.2381, 0.2428, 0.6087], ["Br", "4b", 0.4188, 0.2707, 0.8729], ["Br", "4b", 0.4303, 0.2422, 0.3706]]}}, "values": {"formation_energy_eV_per_atom": -0.803, "energy_above_hull_meV_per_atom": 21, "band_gap_eV": 2.92, "gap_is_direct": false, "least_direct_gap_eV": 3.03, "density_g_per_cm3": 4.29, "volume_Å3_per_atom": 29.15, "magnetic_order": "ferrimagnetic", "kind_of_order_is_decided_in_this_method": false, "net_moment_μB_per_formula_unit": 5.0, "dimensions_of_bonding": 3, "is_polar": true, "nearest_neighbours_Å": {"Ge–Br": 2.63, "Mn–Br": 2.66}, "neighbours": {"Mn1 and Mn2": "6 Br at 2.66 to 2.75 Å [MnBr₆ octahedron, angles 86 to 95°]", "Ge1, Ge2, Ge3 and Ge4": "6 Br at 2.63 to 3.01 Å [GeBr₆ octahedron, uneven bonds, angles 82 to 97°]", "Br1, Br4, Br5 and Br8": "1 Ge at 2.72 to 2.91 Å and 2 Mn at 2.66 to 2.75 Å", "Br2 and Br7": "1 Mn at 2.70 to 2.72 Å and 2 Ge at 2.79 to 2.83 Å", "Br3 and Br6": "3 Ge at 2.74 to 2.87 Å", "Br9 and Br10": "2 Ge (1 at 2.63 to 2.64 and 1 at 3.00 to 3.01 Å) and 1 Mn at 2.68 to 2.69 Å", "Br11 and Br12": "2 Ge (1 at 2.64 and 1 at 3.00 to 3.01 Å) and 1 Mn at 2.70 to 2.72 Å"}, "shortest_distances_of_other_pairs_Å": {"Mn–Ge": 3.83, "Ge–Ge": 3.89, "Mn–Mn": 3.93}, "lowest_mixture_of_other_formulas": [{"formula": "GeBr2", "space_group": "P2_1/c", "share_of_atoms": 0.625, "formation_energy_eV_per_atom": -0.563, "structure_is_from": "the Materials Project"}, {"formula": "MnBr2", "space_group": "P-3m1", "share_of_atoms": 0.375, "formation_energy_eV_per_atom": -1.259, "structure_is_from": "the Materials Project"}], "energy_above_that_mixture_meV_per_atom": 21}, "notes_on_the_results": {"notes": ["The lowest orders that were compared lie within 1 meV per magnetic atom of each other, so in this method the crystal would order only below about 10 K, if at all, unless other pairs of spins couple more strongly.", "Through its 6 Br, Mn1 shares edges with 5 Ge, and corners with 2 Ge. Through its 6 Br, Mn2 shares edges with 2 Mn and 3 Ge, and corners with 2 Ge. Through its 6 Br, each Ge shares edges with 1 to 4 Mn and 1 to 3 Ge, and corners with 0 to 4 Mn and 2 to 4 Ge (Ge–Br–Ge 128 to 131°).", "The crystal's strongest bonds, judged by their lengths, formed layers before its relaxation, and now form a three-dimensional network. A bond that joins them, Ge–Br, has shortened from 3.14 to 2.87 Å.", "The formation energy is relative to Mn's fitted energy, diamond Ge and solid Br₂.", "The magnetic order is undecided, since the lowest states are too close to rank with confidence.", "Occupations of the d shells' natural orbitals, out of 1 for each spin, with U = 1.7 eV on Mn: Mn1, majority 1.00 × 5 and minority 0.10 × 2, 0.03, 0.02 × 2; Mn2, majority 1.00 × 5 and minority 0.10 × 2, 0.03, 0.02 × 2.", "The band gap is indirect, from the zone-boundary point k = (1, 0, −0.5) to Γ. Both edges of the gap belong to the minority spin. The least direct gap within one spin lies at the zone-boundary point k = (1, 0, 0). Here k is in the reciprocal axes of the conventional cell."]}, "run_times": {"relaxation_and_ground_state": ["The learned potential PET-OMat, first guess at the structure, which DFT may not use (24 atoms): 6 s on 4 vCPUs (Intel Xeon).", "r²SCAN+U+rVV10 single point, 19 runs (spin-polarised): from 9 s (48 atoms, 8 k-points, light settings) to 38 s (48 atoms, 12 k-points, light settings) on 16 vCPUs, summing to 6.2 min.", "r²SCAN+U+rVV10 relaxation, 6 runs (spin-polarised): from 10 s (24 atoms, 18 k-points, 2 steps) to 63 s (24 atoms, 70 k-points, 2 steps) on 16 vCPUs, summing to 3.9 min.", "r²SCAN+U+rVV10 single point with band energies, 2 runs (24 atoms, 70 k-points, bands at 44 k-points, spin-polarised): 44 s to 1.7 min each on 16 vCPUs.", "Together these used 3.3 vCPU-hours."]}}